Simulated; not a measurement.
{"formula": "InNbF5", "space_group": "Imma", "property": "band gap", "method": {"name": "HSE06, without phonons or spin–orbit coupling", "program": "dft", "known_error": "In our one test on a magnet of a 4d or 5d metal HSE06's gap was about 2 eV wider than the measured one, and in 44 magnetic insulators of 3d metals it missed by 0.7 eV on average."}, "notes": ["HSE06 with spin–orbit coupling isn't set up here for magnets.", "Spin–orbit coupling, which is left out, may change this gap.", "An atomic sphere holds only a third to three quarters of a 4d or 5d ion's spin.", "Coordinates of k are in the reciprocal axes of the conventional cell.", "The remaining notes are on the crystal's structure and ground state.", "r²SCAN can choose the wrong magnetic order, or give one to a crystal that really has none."], "caution": "The crystal's structure or ground state is in some doubt; see the notes after the results.", "values": {"band_gap_eV": 2.31, "gap_type": "indirect", "valence_top_at": "zone-boundary point k = (0.5, 0, 0.5)", "conduction_bottom_at": "Γ", "least_direct_gap_eV": 2.39, "least_direct_gap_at": "zone-boundary point k = (0, 0.5, 0.5)", "band_gap_with_spin_orbit_eV": null, "sizes_of_the_largest_moments_within_atomic_spheres_μB": {"Nb": 0.46}}, "structure": {"cell": {"a": 8.022, "b": 8.438, "c": 7.938}, "sites": [["In", "4e", 0, 0.25, 0.7325], ["Nb", "4c", 0.25, 0.25, 0.25], ["F", "4e", 0, 0.25, 0.1859], ["F", "8g", 0.25, 0.0246, 0.25], ["F", "8i", 0.1829, 0.25, 0.4932]], "relaxed_in": "r²SCAN", "starting_structure": "a calculated one from the Alexandria database"}, "ground_state": {"method": "r²SCAN", "program": "dft", "energy_above_hull_meV_per_atom": 73, "band_gap_eV": 0.79, "magnetic_order": "antiferromagnetic"}, "notes_on_the_results": {"notes": ["The remaining notes are on the crystal's structure and ground state.", "Against the structure on which the magnetic orders were first compared, the lowest one's relaxation strains the crystal by up to 3.4% and shifts atoms by up to 0.10 Å."]}, "run_times": {"this_property": ["HSE06 single point with band energies (14 atoms, 3×3×3 k-mesh, bands at 6 k-points, spin-polarised): 24 s on 16 vCPUs (AMD EPYC)."]}}